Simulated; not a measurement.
{"formula": "CuAuSe2S2", "space_group": "P2_1/m", "property": "effective masses", "method": {"name": "r²SCAN without spin–orbit coupling or phonons, as the bare bands' conductivity masses, averaged over each edge's carriers at 300 K", "program": "The DFT code and BoltzTraP2 26.3.1"}, "notes": ["A carrier's mass is the harmonic mean over directions.", "The distance to the next band is the least at one k-point, among the states within 0.1 eV of the edge.", "Spin–orbit coupling on its heavy atoms can change the masses markedly.", "Coordinates of k are in the reciprocal axes of the conventional cell.", "The remaining notes are on the crystal's structure and ground state.", "r²SCAN puts Cu's and Ag's filled d levels too high, so such a compound's gap is typically 0.6 to 1.1 eV too narrow, and can close."], "caution": "Some of these results are doubtful; see the notes after them.", "structure": {"cell": {"a": 4.584, "b": 7.113, "c": 7.873, "beta": 95.37}, "sites": [["Cu", "2e", 0.4249, 0.25, 0.3393], ["Au", "2a", 0, 0, 0], ["Se", "2e", 0.5681, 0.25, 0.6413], ["Se", "2e", 0.649, 0.25, 0.0731], ["S", "4f", 0.1209, 0.5072, 0.3014]], "relaxed_in": "r²SCAN", "starting_structure": "a calculated one from the Open Quantum Materials Database"}, "values": {"electron_mass_mₑ": 0.68, "electron_masses_by_direction_mₑ": {"along c": 0.35, "normal to the bc plane": 0.87, "along b": 2.4}, "electron_density_of_states_mass_mₑ": 1.0, "effective_density_of_conduction_states_at_300_K_per_cm3": 2.5e+19, "conduction_bottom_at": "Γ", "distance_to_the_next_conduction_band_eV": 0.73, "hole_mass_mₑ": 0.87, "hole_masses_by_direction_mₑ": {"at 4° from [10−1]": 0.58, "along b": 1.1, "at 25° from the normal to the bc plane": 1.3}, "hole_density_of_states_mass_mₑ": 1.5, "effective_density_of_valence_states_at_300_K_per_cm3": 4.8e+19, "valence_top_at": "near k = (0.45, 0, 0.22)", "distance_to_the_next_valence_band_eV": 0.09}, "ground_state": {"method": "r²SCAN", "program": "dft", "energy_above_hull_meV_per_atom": 49, "magnetic_order": "none"}, "notes_on_the_results": {"notes": ["The gap of these bands, 0.40 eV, is well under HSE06's with spin–orbit coupling, 0.92, so their edges may be other states than the real ones, or have other shapes."], "on_the_method": {"known_error": "These bands' gap is far from HSE06's, which our tests don't cover, and a light band's mass can then be off by a factor of two or more."}}, "run_times": {"this_property": ["r²SCAN single point with band energies, 6 runs (12 atoms, 90 k-points): from 9 s (bands at 51 k-points) to 18 s (bands at 320 k-points) on 16 vCPUs (AMD EPYC), summing to 86 s.", "r²SCAN single point with band energies (12 atoms, 90 k-points, bands at 1 k-point): 14 s on 4 vCPUs (AMD EPYC).", "BoltzTraP2, band interpolation and Boltzmann transport (12 atoms, 5 bands, 622 irreducible k-points): 27 s on 4 vCPUs (AMD EPYC).", "Together these used 26 vCPU-minutes."]}}